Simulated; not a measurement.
{"material": "amorphous Ge₂₆Se₇₄", "family": "selector and phase-change alloys", "design": {"base": "Se", "second": "Ge", "second_percent": 26, "third": null, "third_percent": 0, "fourth": null, "fourth_percent": 0}, "nominal_atomic_percent": {"Ge": 26.0, "Se": 74.0}, "method": "One cell of this glass, which learned potentials quenched from the melt and DFT then relaxed. One cell's values scatter about the glass's. The melts were cooled under a load, which was chosen to bring six trial glasses near their measured densities. So fast a quench leaves more disorder than a real glass has, and the composition may really crystallise or unmix. VASP then calculated the cells in r²SCAN+rVV10 at one k-point, without spin. A learned potential proposes how the ions follow a strain or a field, and directions in which it slides are pinned. That can leave one cell's modulus a fifth too high. The moduli are Voigt's averages, an upper bound. Neighbours are counted within 0.4 Å of the sum of their covalent radii but not across four-membered rings, and their means are over the atoms. The mean bond length averages each kind of bond's median. The formation energy is from the elements' crystals and molecules, with no correction. The electrons' responses are plain r²SCAN's. The spectrum is of independent electrons on a finer mesh, with the empty bands raised by HSE06's shift. Tauc's line is fitted where α is 100,000 to 400,000 per cm. The index is at 1550 nm, from that spectrum alone. The index leaves out the defects' absorption, below the Tauc gap or under 0.25 eV in r²SCAN. A nearly gapless cell's index can be a fifth from the others'.", "check_against_measurements": {"summary": "Against measurements on chalcogenide films and glasses, this method's mean error, and its root-mean-square error in a change, were: density 3% low and 4% (32 cases, and 1 with no value); Young's modulus 14% low and 20% (32 cases); index 7% high and 11% (18 cases); dielectric constant κ 4% high and 24% (8 cases, and 2 with no value); Tauc gap 22% low and 29% (27 cases). Over amorphous materials of all sorts, they were 1% high and 2% for 50 bond lengths, and 1% high and 13% for 53 coordination numbers. Between like materials the Tauc gap did no better than predicting no change. There were too few cases to judge dielectric constant κ. No formation energy or thermal conductivity was compared.", "properties": {"density": {"bar": "met", "least_change_taken_as_resolved": "10%"}, "Young's modulus": {"bar": "missed, with an error in a change of 20%, against a bar of 13% and 44% for predicting no change", "least_change_taken_as_resolved": "22%"}, "refractive index": {"bar": "missed, with an error in a change of 11%, against a bar of 3.5% and 22% for predicting no change", "least_change_taken_as_resolved": "13%"}, "mean bond length": {"bar": "missed, with an error in a change of 2.7% among films, against a bar of 2% and 22% for predicting no change", "least_change_taken_as_resolved": "4%"}, "mean coordination number": {"bar": "missed, with an error in a change of 13% (15% among films), against a bar of 10% and 69% for predicting no change", "least_change_taken_as_resolved": "17%"}}, "failed": {"Tauc gap, between like materials": "an error in a change of 29%, against a bar of 9% and 24% for predicting no change"}}, "atoms_in_the_cell": {"Ge": 26, "Se": 74}, "density_g_per_cm3": 4.226, "youngs_modulus_gpa": 13.438, "mean_coordination": 2.52, "mean_bond_length_angstrom": 2.376, "formation_energy_ev_per_atom": -0.144, "static_dielectric_constant": 9.105, "refractive_index": 2.494, "tauc_gap_ev": 1.71, "bulk_modulus_gpa": 13.034, "shear_modulus_gpa": 5.059, "electronic_dielectric_constant": 6.328, "hse06_gap_between_levels_at_gamma_ev": 0.831, "failures": [], "structure_from_the_learned_potential": {"cubic_cell_side_angstrom": 14.433, "positions_angstrom": {"Ge": [[7.457, 4.835, 14.281], [6.175, 3.131, 6.181], [8.507, 9.74, 14.326], [9.975, 13.304, 0.344], [1.799, 5.228, 12.164], [2.322, 13.707, 8.699], [0.637, 0.49, 3.642], [11.678, 10.21, 12.16], [12.775, 0.949, 0.939], [13.514, 7.359, 13.591], [9.786, 2.301, 14.172], [4.865, 12.074, 10.764], [7.498, 0.482, 5.684], [5.385, 11.699, 0.011], [8.448, 11.402, 6.746], [12.108, 7.175, 10.24], [1.515, 2.022, 10.704], [3.904, 5.79, 5.221], [0.794, 12.253, 5.789], [13.92, 7.806, 2.797], [9.64, 3.007, 6.624], [2.184, 9.04, 4.781], [5.907, 8.465, 6.666], [2.843, 13.855, 0.705], [11.72, 8.3, 4.809], [11.817, 4.877, 8.417]], "Se": [[6.126, 9.439, 14.307], [6.168, 12.871, 1.943], [8.884, 0.734, 1.252], [5.898, 5.637, 1.476], [10.495, 11.545, 5.538], [9.536, 4.361, 0.893], [1.389, 0.102, 12.088], [10.556, 13.751, 8.743], [2.677, 11.321, 11.485], [5.841, 7.038, 4.719], [13.589, 6.824, 4.931], [8.63, 8.322, 3.125], [4.039, 10.402, 4.429], [6.714, 1.425, 7.742], [9.418, 2.551, 8.97], [8.704, 12.202, 8.989], [5.805, 6.045, 11.521], [8.197, 9.003, 6.672], [8.461, 2.36, 12.201], [12.035, 1.982, 13.397], [1.696, 11.477, 9.372], [1.255, 3.754, 4.371], [4.113, 4.032, 6.833], [6.93, 12.654, 5.365], [6.191, 1.808, 4.203], [11.659, 2.892, 9.693], [1.127, 7.491, 12.363], [2.855, 13.276, 6.408], [9.332, 9.755, 12.102], [1.69, 8.569, 2.509], [11.632, 4.199, 6.162], [2.388, 7.217, 6.314], [2.995, 4.818, 3.242], [6.218, 12.898, 12.591], [13.761, 6.132, 8.87], [9.956, 6.791, 4.248], [12.391, 2.608, 2.555], [4.376, 14.222, 9.728], [6.076, 10.627, 9.468], [13.084, 9.666, 13.985], [10.179, 6.47, 9.065], [3.748, 2.88, 10.503], [9.95, 13.365, 12.382], [12.908, 1.206, 4.38], [9.451, 7.846, 0.922], [4.246, 6.425, 0.052], [6.605, 5.777, 9.325], [13.309, 13.413, 6.555], [12.331, 9.56, 2.906], [9.77, 1.02, 5.335], [12.573, 9.469, 10.11], [3.075, 5.12, 10.162], [5.035, 7.348, 8.559], [12.102, 12.566, 12.023], [11.484, 9.763, 6.699], [0.487, 9.967, 6.173], [3.002, 11.506, 0.292], [11.8, 6.258, 12.406], [12.661, 12.783, 8.824], [13.506, 6.115, 1.171], [0.726, 12.577, 3.45], [8.918, 11.49, 1.472], [0.1, 3.628, 11.747], [7.835, 6.479, 12.625], [0.847, 0.976, 1.256], [3.373, 0.663, 13.232], [2.221, 1.667, 4.951], [0.779, 1.13, 8.649], [4.297, 14.346, 2.47], [4.604, 10.443, 6.77], [6.526, 2.815, 13.438], [7.99, 4.63, 6.017], [2.899, 4.465, 14.117], [12.152, 13.151, 1.318]]}}, "structure_relaxed_by_dft": {"cubic_cell_side_angstrom": 14.483, "positions_angstrom": {"Ge": [[7.533, 4.914, 14.258], [6.186, 3.144, 6.149], [8.585, 9.808, 14.408], [9.987, 13.352, 0.408], [1.852, 5.209, 12.21], [2.322, 13.773, 8.745], [0.695, 0.547, 3.619], [11.778, 10.262, 12.273], [12.759, 0.97, 1.049], [13.61, 7.367, 13.676], [9.791, 2.266, 14.218], [4.894, 12.101, 10.793], [7.583, 0.452, 5.781], [5.457, 11.77, 14.479], [8.447, 11.376, 6.824], [12.162, 7.213, 10.325], [1.485, 2.046, 10.721], [3.89, 5.841, 5.167], [0.79, 12.315, 5.812], [13.933, 7.873, 2.822], [9.655, 3.059, 6.607], [2.157, 9.088, 4.808], [5.919, 8.454, 6.688], [2.83, 13.837, 0.661], [11.706, 8.316, 4.834], [11.847, 4.916, 8.459]], "Se": [[6.201, 9.512, 14.374], [6.125, 12.844, 2.034], [8.746, 0.704, 1.182], [5.964, 5.594, 1.463], [10.469, 11.547, 5.579], [9.582, 4.345, 0.857], [1.364, 0.062, 12.033], [10.616, 13.716, 8.832], [2.69, 11.381, 11.527], [5.822, 7.111, 4.668], [13.624, 6.884, 4.956], [8.608, 8.291, 3.07], [4.021, 10.465, 4.495], [6.765, 1.519, 7.793], [9.435, 2.608, 8.951], [8.778, 12.147, 9.063], [5.882, 6.029, 11.459], [8.212, 8.98, 6.738], [8.53, 2.331, 12.204], [12.082, 1.978, 13.522], [1.728, 11.531, 9.403], [1.256, 3.791, 4.342], [4.089, 4.012, 6.725], [6.921, 12.693, 5.497], [6.293, 1.725, 4.235], [11.712, 2.858, 9.618], [1.183, 7.474, 12.452], [2.843, 13.329, 6.445], [9.433, 9.845, 12.186], [1.623, 8.719, 2.516], [11.611, 4.34, 6.162], [2.332, 7.212, 6.277], [2.901, 4.948, 3.172], [6.219, 13.013, 12.644], [13.8, 6.185, 8.91], [9.944, 6.811, 4.257], [12.349, 2.634, 2.647], [4.432, 14.236, 9.703], [6.099, 10.585, 9.593], [13.243, 9.694, 14.049], [10.199, 6.449, 9.227], [3.729, 2.874, 10.526], [10.079, 13.409, 12.494], [13.057, 1.299, 4.458], [9.493, 7.862, 0.89], [4.261, 6.43, 0.13], [6.617, 5.628, 9.25], [13.314, 13.43, 6.555], [12.269, 9.577, 2.918], [9.854, 0.995, 5.418], [12.612, 9.52, 10.191], [3.029, 5.09, 10.15], [5.046, 7.215, 8.494], [12.242, 12.614, 12.239], [11.499, 9.775, 6.725], [0.435, 10.027, 6.158], [3.072, 11.489, 0.289], [11.857, 6.312, 12.504], [12.78, 12.842, 8.853], [13.591, 6.14, 1.213], [0.731, 12.672, 3.468], [9.008, 11.498, 1.561], [0.101, 3.64, 11.837], [7.806, 6.641, 12.658], [0.776, 1.01, 1.22], [3.304, 0.621, 13.233], [2.297, 1.721, 4.909], [0.788, 1.181, 8.643], [4.44, 0.07, 2.201], [4.626, 10.445, 6.814], [6.59, 2.912, 13.376], [7.992, 4.657, 5.95], [3.03, 4.416, 14.116], [12.104, 13.243, 1.516]]}}, "run_times": ["melt and quench on a learned NEP in LAMMPS, and an anneal on PET-MAD-S 1.6, 6 runs (100 atoms): 993 to 1,116 s each on 4 vCPUs (AMD EPYC).", "r²SCAN+rVV10 relaxation in VASP, 6 runs (100 atoms): 371 to 2,393 s each on 16 vCPUs (AMD EPYC, Intel Xeon).", "r²SCAN response to a field in VASP, 4 runs (100 atoms): 1,391 to 3,781 s each on 16 vCPUs (AMD EPYC, Intel Xeon).", "r²SCAN+rVV10 force constants in VASP, 4 runs (100 atoms): 448 to 1,057 s each on 16 vCPUs (AMD EPYC, Intel Xeon).", "r²SCAN+rVV10 elastic constants in VASP, 6 runs (100 atoms): 624 to 1,967 s each on 16 vCPUs (AMD EPYC, Intel Xeon).", "HSE06 levels in VASP, 4 runs (100 atoms): 123 to 212 s each on 16 vCPUs (AMD EPYC, Intel Xeon).", "r²SCAN optical spectrum in VASP, 4 runs (100 atoms): 357 to 948 s each on 16 vCPUs (AMD EPYC, Intel Xeon)."]}